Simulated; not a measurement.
{"formula": "Cr", "space_group": "Im-3m", "property": "orbital make-up of the electronic states", "method": {"name": "r²SCAN, with Löwdin's projections of the states", "program": "our DFT code", "known_error": "In our tests on 61 crystals, our DFT code and VASP agreed within 0.05 eV on a centre and 1 point on a share nine times in ten, but another choice of orbitals often changes a share by 10 to 60% of itself, and typically moves a centre by 0.1 eV, or by 0.3 for an early metal's d and 0.7 for a metal's p."}, "notes": ["Our DFT code projects the states on free atoms' orbitals, made orthogonal by Löwdin's method, and our own script averages over energy, so counts and shares are approximate.", "A shell's centre is the mean energy of the middle 80% of its filled states, over all its element's atoms, and its marks are the means around their 10% and 90% points. Its count includes its share of the bonds, so a formally empty shell has one too.", "Energies are from the Fermi level, and states are counted down to −17 eV. A shell may have gaps between its marks, so its centre is a mean and needn't be a level. Weight in a distant band can pull a mark far out, and the centre too.", "Densities of states are of both spins, and are converged to about 5%, except beside narrow peaks and in dips. Those at the Fermi level are averaged over about 0.1 eV, so beside a steep edge they take in its tail.", "The rest of the states lies in shells that aren't named, such as most elements' outer s, or in no orbital, as between the atoms. Most metals' empty p shells aren't projected on, so their neighbours' counts and shares take in part of that weight.", "The remaining notes are on the crystal's structure and ground state.", "r²SCAN can give a metal moments that are too large, or that the real one lacks, and can choose the wrong order.", "r²SCAN's large moments on Cr made several metals' volumes over 5% too large in our tests."], "caution": "The crystal's structure or ground state is in some doubt; see the notes after the results.", "structure": {"cell": {"a": 2.961}, "sites": [["Cr", "2a", 0, 0, 0]], "relaxed_in": "r²SCAN", "starting_structure": "a measured one from the Crystallography Open Database"}, "values": {"filled_shells": {"Cr 3d": {"electrons_per_atom": 5.0, "centre_eV": -2.59, "lower_mark_eV": -4.0, "upper_mark_eV": -1.5}}, "states_at_the_fermi_level_per_eV_per_atom": 0.1, "mean_states_per_eV_per_atom_in_ranges_from_the_fermi_level": {"−1.5 to 0 eV": 0.49, "−0.3 to 0 eV": 0.084, "0 to 0.3 eV": 0.12, "0 to 1.5 eV": 1.28}, "shares_at_the_fermi_level_percent": {"Cr 3d": 69, "the rest": 31}, "states_at_the_fermi_level_per_eV_per_atom_of_its_element": {"Cr 3d": 0.071}}, "ground_state": {"method": "r²SCAN", "program": "our DFT code", "energy_above_hull_meV_per_atom": 0, "magnetic_order": "antiferromagnetic"}, "notes_on_the_results": {"notes": ["Within 1.5 eV of the Fermi level the density of states, per eV and atom and averaged over about 0.1 eV, is highest (2.62) at +1.35 eV. Within 1.5 eV of the Fermi level it is lowest (0.081) at −0.15 eV.", "The remaining notes are on the crystal's structure and ground state.", "Its volume ends 8% larger than in the measured structure from which it began, which is beyond the usual error.", "Learned potentials relaxed some other structures of this formula and put them higher, and DFT didn't calculate them, so one may still be lower."]}, "run_times": {"this_property": ["Our DFT code, r²SCAN single point with density of states (2 atoms, 12×12×12 k-mesh, 22×22×22 k-mesh for the density of states, spin-polarised): 5 s on 4 vCPUs (AMD EPYC)."]}}